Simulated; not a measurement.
{"material": "amorphous Si₇₈Zr₂₂ oxide", "nominal_atomic_percent": {"O": 66.67, "Si": 26.0, "Zr": 7.33}, "how_its_cells_were_made": "The learned potential PET-MAD-S 1.6 cooled 6 melts of about 100 atoms (starting temperature 4000 to 4300 K) at 88 to 96 K/ps, with its pressure corrected to DFT's, to 45% of their starting temperature, and then to 300 K in a few ps. VASP, in r²SCAN+rVV10 without spin, then relaxed each glass's atoms and volume at 0 K. Springs kept the hot anions from pairing. So fast a quench leaves more disorder than a real glass has, and the composition may really crystallise or unmix.", "cell": "Number 4 of 6. One cell's values scatter about the glass's.", "atoms_in_the_cell": {"O": 66, "Si": 26, "Zr": 7}, "structure": {"method": "A learned potential's quench, last relaxed in r²SCAN+rVV10 by our DFT code.", "cubic_cell_side_angstrom": 11.189, "positions_angstrom": {"O": [[4.21, 8.75, 8.47], [4.23, 0.06, 9.47], [5.43, 2.5, 10.55], [3.64, 9.33, 11.13], [0.57, 3.33, 6.3], [3.56, 3.97, 7.68], [1.12, 10.56, 5.11], [2.92, 2.15, 10.53], [7.63, 9.38, 9.69], [10.97, 1.67, 4.22], [2.05, 10.01, 8.87], [5.32, 3.87, 3.31], [1.32, 3.7, 3.79], [7.33, 3.05, 2.33], [9.94, 2.67, 1.67], [4.89, 6.38, 7.42], [3.48, 3.21, 1.76], [5.94, 4.06, 6.71], [0.22, 6.19, 10.54], [6.14, 0.02, 5.37], [8.53, 4.56, 6.8], [3.25, 6.03, 4.2], [2.6, 10.46, 2.79], [10.75, 8.43, 0.53], [1.71, 8.22, 3.99], [8.84, 4.96, 1.43], [3.84, 10.8, 6.62], [0.99, 4.13, 8.87], [6.27, 9.48, 2.07], [7.33, 8.27, 4.3], [7.55, 4.96, 4.35], [10.99, 11.1, 7.17], [1.46, 4.11, 0.28], [6.91, 0.64, 10.16], [10.01, 10.99, 0.96], [5.87, 0.93, 3.0], [4.17, 8.3, 3.18], [6.54, 5.22, 0.23], [11.17, 9.99, 2.9], [3.8, 3.06, 5.3], [9.45, 9.23, 5.52], [9.25, 6.64, 5.28], [9.06, 1.17, 6.35], [10.01, 4.16, 4.61], [9.91, 7.81, 9.09], [7.94, 2.84, 11.1], [3.5, 8.08, 5.88], [8.43, 0.26, 3.89], [8.92, 0.2, 8.78], [4.53, 0.67, 0.86], [6.4, 10.75, 7.82], [2.65, 6.59, 8.1], [7.06, 2.4, 4.81], [7.06, 5.32, 8.83], [10.55, 2.22, 8.37], [7.35, 2.79, 8.54], [10.16, 3.94, 10.57], [1.39, 1.64, 1.36], [4.46, 5.21, 9.75], [1.89, 1.7, 7.78], [5.07, 1.73, 7.25], [8.71, 6.85, 10.98], [6.15, 7.34, 9.98], [8.87, 8.91, 2.28], [7.64, 7.88, 6.94], [7.18, 6.99, 2.04]], "Si": [[8.4, 8.02, 5.51], [6.96, 0.85, 4.25], [7.35, 8.48, 2.7], [7.44, 10.79, 9.04], [3.22, 7.64, 4.3], [3.5, 9.75, 9.56], [6.88, 3.63, 3.78], [6.99, 2.23, 10.0], [7.79, 6.06, 0.91], [3.81, 5.44, 8.27], [4.26, 1.24, 10.55], [4.58, 3.15, 6.7], [7.23, 4.16, 7.66], [0.12, 3.21, 4.74], [2.29, 2.79, 0.69], [9.18, 3.6, 0.63], [10.15, 9.52, 1.58], [3.8, 7.61, 7.4], [5.34, 0.19, 6.76], [10.28, 7.35, 10.58], [0.42, 4.6, 10.32], [9.85, 0.93, 7.73], [8.88, 5.08, 5.28], [5.94, 5.78, 10.02], [1.47, 9.79, 3.71], [0.77, 2.87, 7.84]], "Zr": [[7.88, 7.65, 8.88], [3.26, 4.14, 3.75], [4.31, 9.82, 1.81], [5.53, 2.4, 1.74], [1.91, 11.02, 7.15], [10.91, 1.12, 2.16], [10.04, 11.05, 5.18]]}}, "density": {"method": "The volume that VASP's r²SCAN+rVV10 gave after the learned potential's quench.", "known_error": "It was 4% from the measured density (root mean square) in 45 oxide glasses and dense films.", "g_per_cm3": 2.87}, "thermal_conductivity": {"method": "Calculated by the harmonic theory of Allen and Feldman, in r²SCAN+rVV10 without spin, by our plane-wave PAW DFT code. That relaxed the cell's atoms again at its volume, to 0.003 eV/Å, and found its force constants by perturbation theory, at 500 eV and Γ. They were interpolated to 4×4×4 wavevectors, with the long-ranged forces of the Born charges. A mode's diffusivity sums its couplings to the others by the heat flux, and we gave that sum's delta function a Gaussian's standard deviation of 1.5 meV, which is four spacings of the lower half of the modes. The modes have Bose–Einstein statistics, and the structure is frozen at every temperature. Anharmonicity, the long free paths of sound waves, any electrons' heat and a film's interfaces are left out.", "known_error": "It usually reads low, and it failed its check on films. For about 55 bulk oxide glasses at room temperature, it gave a median 0.8 of the measured value, and 0.65 to 1.1 for eight in ten. About a quarter of those were measured as diffusivities, which we multiplied by our own heat capacities. For 19 oxide and nitride films the median was 0.8 too, but that range was 0.5 to 1.6, and it predicted the changes between one laboratory's films no better than assuming none. In–Zn and In–Ga–Zn oxides read 0.45 to 0.75, and no oxide of Hf or Zr could be checked. Other temperatures are nearly unchecked, and the cold values can be much lower still, as Si₃N₄'s was at 100 K.", "cautions": ["Some of these results are doubtful; see the notes after them."], "at_300_k_w_per_m_k": 0.725, "along_x_y_and_z_at_300_k_w_per_m_k": [0.7, 0.735, 0.741], "by_temperature_w_per_m_k": {"100 K": 0.389, "150 K": 0.52, "200 K": 0.609, "250 K": 0.675, "300 K": 0.725, "400 K": 0.797, "500 K": 0.843, "600 K": 0.874}, "notes_on_the_results": {"cautions": ["In this cell, some interpolated modes away from Γ are imaginary, and are left out."]}}, "dielectric_response": {"method": "Perturbation theory in r²SCAN+rVV10 by our DFT code, on a shifted 2×2×2 mesh, with the ions' part from the harmonic modes at Γ. One soft mode can dominate that part in a cell.", "known_error": "These weren't themselves checked against measurements. In 356 oxide cells both constants were a median 2% above those of a method in VASP, whose static constant erred by about 25% against measured oxides. That one was 1.6 to 1.8 times too high for five of nine films with much La or Zr, and only 0.4 to 0.6 of the four highest measured constants, those of Nb₂O₅, SrTa₂O₆, LaLuO₃ and a bismuth borate.", "electronic_dielectric_constant": 2.58, "static_dielectric_constant": 5.94, "mean_born_charges_e": {"O": -1.78, "Si": 3.36, "Zr": 4.28}}, "run_times": ["r²SCAN+rVV10 relaxation, perturbation theory with a field and Allen–Feldman sums in our DFT code (99 atoms): 506 s on 16 vCPUs (AMD EPYC)."]}